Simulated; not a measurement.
{"formula": "BaYF5", "space_group": "P2_1/m", "property": "relaxed structure and formation energy", "method": {"name": "r²SCAN", "program": "dft", "known_error": "On oxides and halides in our tests, it missed measured formation enthalpies by 0.07 eV per atom and volumes by 1% on average. Its competing phases and elements may have used any of our builds. Put on one zero, their energies agreed within 0.13 meV per atom in nine of ten, but about one magnetic run in fifty ended in another state."}, "notes": ["The hull is built from a list of measured and predicted phases of these elements, in the same method. Most of those were relaxed by a learned potential and then loosely by DFT, which in a few left the potential's cell as it was.", "In our tests the cohesive energies of 22 transition metals missed by 0.4 eV per atom on average, and a compound carries its elements' errors in proportion.", "A label such as Ba1 counts that element's sites, in the structure's order.", "The formation energy is relative to bcc Ba, hcp Y (ferromagnetic in r²SCAN, unlike the real metal; the moments lower that metal by about 40 meV per Y atom) and F₂ molecules.", "The relaxed crystal is itself among the listed phases, one from the Materials Project.", "The gap of a halide in r²SCAN is typically 25 to 35% too narrow, by our tests."], "values": {"formation_energy_eV_per_atom": -4.331, "energy_above_hull_meV_per_atom": 62, "cohesive_energy_eV_per_atom": 5.84, "band_gap_eV": 7.47, "gap_is_direct": false, "least_direct_gap_eV": 7.51, "density_g_per_cm3": 4.68, "volume_Å3_per_atom": 16.26, "magnetic_order": "none", "dimensions_of_bonding": 3, "is_polar": false, "nearest_neighbours_Å": {"Y–F": 2.17, "Ba–F": 2.56}, "neighbours": {"Ba1": "8 F at 2.60 to 2.74 Å [1 more F at 3.26 Å]", "Ba2": "9 F at 2.56 to 2.96 Å", "Y1 and Y2": "7 F at 2.17 to 2.34 Å", "F1, F2 and F6": "1 Y at 2.17 to 2.18 Å and 2 Ba at 2.56 to 2.74 Å", "F3 and F7": "2 Y at 2.20 to 2.34 Å (139° apart) and 1 Ba at 2.66 to 2.96 Å", "F4": "2 Y at 2.18 and 2.33 Å (174° apart)", "F5": "1 Y at 2.27 Å and 3 Ba (1 at 2.62, 1 at 2.72 and 1 at 2.80 Å)"}, "shortest_distances_of_other_pairs_Å": {"Ba–Y": 3.82}, "lowest_mixture_of_other_formulas": [{"formula": "Ba4Y3F17", "space_group": "P1", "share_of_atoms": 0.686, "formation_energy_eV_per_atom": -4.376, "structure_is_from": "the Materials Project"}, {"formula": "BaY2F8", "space_group": "C2/m", "share_of_atoms": 0.314, "formation_energy_eV_per_atom": -4.432, "structure_is_from": "the Materials Project"}], "energy_above_that_mixture_meV_per_atom": 62}, "structure": {"cell": {"a": 7.56, "b": 7.556, "c": 7.975, "beta": 91.12}, "sites": [["Ba", "2e", 0.1405, 0.25, 0.0344], ["Ba", "2e", 0.6675, 0.25, 0.763], ["Y", "2e", 0.2126, 0.25, 0.5203], ["Y", "2e", 0.6882, 0.25, 0.2419], ["F", "2e", 0.0225, 0.25, 0.723], ["F", "2e", 0.4842, 0.25, 0.0471], ["F", "2e", 0.5146, 0.25, 0.4604], ["F", "2e", 0.9342, 0.25, 0.3895], ["F", "4f", 0.1784, 0.5843, 0.9559], ["F", "4f", 0.2321, 0.0616, 0.316], ["F", "4f", 0.3405, 0.0462, 0.6903]], "relaxed_in": "r²SCAN", "before_relaxation": {"source": "a calculated one from the Materials Project", "space_group": "P2_1", "cell": {"a": 7.685, "b": 7.684, "c": 8.078, "beta": 91.28}, "sites": [["Ba", "2a", 0.1414, 0, 0.0347], ["Ba", "2a", 0.331, 0.4992, 0.2354], ["Y", "2a", 0.2179, 0.9956, 0.5188], ["Y", "2a", 0.3092, 0.4962, 0.7586], ["F", "2a", 0.0245, 0.9976, 0.7165], ["F", "2a", 0.056, 0.5009, 0.6253], ["F", "2a", 0.1774, 0.6651, 0.9571], ["F", "2a", 0.1781, 0.3337, 0.9576], ["F", "2a", 0.2359, 0.8095, 0.3145], ["F", "2a", 0.2424, 0.1871, 0.319], ["F", "2a", 0.3388, 0.7876, 0.6859], ["F", "2a", 0.3428, 0.1952, 0.6949], ["F", "2a", 0.4781, 0.4898, 0.5386], ["F", "2a", 0.4857, 0.9985, 0.0484]]}}, "notes_on_the_results": {"notes": ["DFT reaches this structure both by itself and after a learned potential has taken the relaxation's first steps. No distortion of lower symmetry was looked for, except any that an order of spins or orbitals brings, so the crystal may be unstable against one.", "The crystal's relaxation began in space group P2_1 with 28 atoms in the primitive cell, and ended within 0.03 Å of the higher symmetry of space group P2_1/m.", "Through its 8 F, Ba1 shares a face with 1 Ba, edges with 4 Ba and 2 Y, and corners with 1 Ba and 4 Y. Through its 9 F, Ba2 shares faces with 1 Ba and 2 Y, edges with 2 Ba, and corners with 1 Ba and 6 Y. Through its 7 F, Y1 shares a face with 1 Ba, an edge with 1 Ba, and corners with 4 Ba and 4 Y. Through its 7 F, Y2 shares a face with 1 Ba, an edge with 1 Ba, and corners with 6 Ba and 4 Y.", "Another structure of this formula, one from the Materials Project in space group C2/c, lies 54 meV per atom below the crystal. That structure has a formation energy of −4.385 eV per atom and 15.0 Å³ per atom, and is listed with 14 atoms in its primitive cell. On its own mesh of k-points, that structure's gap is 8.2 eV in r²SCAN.", "No moments survive from a start with parallel spins.", "The band gap is indirect, from the zone-boundary point k = (0.5, 0, 0) to Γ. The least direct gap lies at Γ. Here k is in the reciprocal axes of the conventional cell."]}, "run_times": {"relaxation_and_ground_state": ["The learned potential PET-MAD, first guess at the structure, which DFT may not use (28 atoms): 17 s on 4 vCPUs (AMD EPYC).", "r²SCAN single point, 2 runs (28 atoms, 3×3×3 k-mesh, spin-polarised): 17 to 34 s each on 16 vCPUs (Intel Xeon).", "r²SCAN relaxation, 3 runs (28 atoms): from 9 s (3×3×3 k-mesh, 6 steps) to 15 s (90 k-points, 2 steps) on 16 vCPUs, summing to 33 s.", "r²SCAN single point with band energies, 2 runs (28 atoms, 3×3×3 k-mesh): 36 s (bands at 26 k-points) and 57 s (bands at 81 k-points) on 16 vCPUs (Intel Xeon).", "Together these used 48 vCPU-minutes."]}}